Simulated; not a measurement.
{"formula": "LiAgSnCl4", "space_group": "Imma", "property": "relaxed structure and formation energy", "method": {"name": "r²SCAN+rVV10", "program": "dft"}, "notes": ["A learned potential took the relaxation's first steps, and DFT finished it. No distortion of lower symmetry was looked for, except any that an order of spins or orbitals brings, so the crystal may be unstable against one.", "The values with spin–orbit coupling rest on a further run, with no atom moved. All the others leave it out.", "The hull is built from a list of measured and predicted phases of these elements, in the same method. Most of those were relaxed by a learned potential and then loosely by DFT, which in a few left the potential's cell as it was.", "In our tests the cohesive energies of 22 transition metals missed by 0.4 eV per atom on average, and a compound carries its elements' errors in proportion.", "A label such as Cl1 counts that element's sites, in the structure's order.", "The formation energy is relative to bcc Li, fcc Ag, grey Sn and Cl₂ molecules.", "Our list of phases has no other structure of this formula, so none was compared.", "r²SCAN+rVV10 puts Cu's and Ag's filled d levels too high, so such a compound's gap is typically 1 to 2 eV too narrow, and can close."], "structure": {"cell": {"a": 7.73, "b": 8.05, "c": 11.094}, "sites": [["Li", "4e", 0, 0.25, 0.6401], ["Ag", "4c", 0.25, 0.25, 0.25], ["Sn", "4a", 0, 0, 0], ["Cl", "8h", 0, 0.0076, 0.254], ["Cl", "8i", 0.2404, 0.25, 0.5034]], "relaxed_in": "r²SCAN+rVV10", "before_relaxation": {"source": "a calculated one from the Alexandria database", "space_group": "Imma", "cell": {"a": 7.897, "b": 8.122, "c": 11.403}, "sites": [["Li", "4e", 0, 0.25, 0.64], ["Ag", "4c", 0.25, 0.25, 0.25], ["Sn", "4a", 0, 0, 0], ["Cl", "8h", 0, 0.0093, 0.25], ["Cl", "8i", 0.2433, 0.25, 0.5055]]}}, "values": {"formation_energy_eV_per_atom": -1.259, "energy_above_hull_meV_per_atom": 63, "cohesive_energy_eV_per_atom": 3.19, "band_gap_eV": 3.24, "gap_is_direct": false, "least_direct_gap_eV": 3.44, "density_g_per_cm3": 3.61, "volume_Å3_per_atom": 24.65, "magnetic_order": "none", "formation_energy_with_spin_orbit_eV_per_atom": -1.253, "band_gap_with_spin_orbit_eV": 3.2, "least_direct_gap_with_spin_orbit_eV": 3.38, "dimensions_of_bonding": 3, "is_polar": false, "nearest_neighbours_Å": {"Li–Cl": 2.38, "Ag–Cl": 2.75, "Sn–Cl": 2.82}, "neighbours": {"Li": "4 Cl (2 at 2.38 and 2 at 2.40 Å) [LiCl₄ tetrahedron, angles 102 to 121°]", "Ag": "6 Cl (4 at 2.75 and 2 at 2.81 Å) [AgCl₆ octahedron]", "Sn": "6 Cl (2 at 2.82 and 4 at 2.84 Å) [SnCl₆ octahedron]", "Cl1": "1 Li at 2.38 Å, 2 Ag at 2.75 Å and 1 Sn at 2.82 Å", "Cl2": "1 Li at 2.40 Å, 1 Ag at 2.81 Å and 2 Sn at 2.84 Å"}, "shortest_distances_of_other_pairs_Å": {"Ag–Ag": 3.87, "Ag–Sn": 3.93}, "lowest_mixture_of_other_formulas": [{"formula": "SnCl2", "space_group": "Pnma", "share_of_atoms": 0.429, "formation_energy_eV_per_atom": -1.218, "structure_is_from": "the Materials Project"}, {"formula": "AgCl", "space_group": "Fm-3m", "share_of_atoms": 0.286, "formation_energy_eV_per_atom": -0.673, "structure_is_from": "the Materials Project"}, {"formula": "LiCl", "space_group": "Fm-3m", "share_of_atoms": 0.286, "formation_energy_eV_per_atom": -2.126, "structure_is_from": "the Materials Project"}], "energy_above_that_mixture_meV_per_atom": 63}, "notes_on_the_results": {"notes": ["Through its 4 Cl, Li shares corners with 6 Ag and 6 Sn. Through its 6 Cl, Ag shares edges with 2 Ag and 4 Sn, and corners with 6 Li. Through its 6 Cl, Sn shares edges with 4 Ag and 2 Sn, and corners with 6 Li.", "No moments survive from a start with parallel spins.", "The band gap is indirect, from the zone-boundary point k = (0, 0, 1) to Γ. The least direct gap lies at Γ. Here k is in the reciprocal axes of the conventional cell."], "on_the_method": {"known_error": "On compounds with a large volume per atom in our tests, it missed measured formation enthalpies by 0.06 eV per atom and volumes by 1.7% on average. Its competing phases and elements may have used any of our builds. Put on one zero, their energies agreed within 0.13 meV per atom in nine of ten, but about one magnetic run in fifty ended in another state."}}, "run_times": {"relaxation_and_ground_state": ["The learned potential PET-MAD, first guess at the structure, which DFT may not use (14 atoms): 9 s on 4 vCPUs (AMD EPYC).", "r²SCAN+rVV10 single point, 3 runs (14 atoms): from 22 s (16 k-points) to 29 s (3×3×3 k-mesh, spin-polarised) on 4 vCPUs (Intel Xeon), summing to 79 s.", "r²SCAN+rVV10 relaxation (14 atoms, 3×3×3 k-mesh, 5 steps): 10 s on 16 vCPUs (Intel Xeon).", "r²SCAN+rVV10 single point with band energies, 2 runs (14 atoms, 3×3×3 k-mesh): 8 s (bands at 28 k-points) and 10 s (bands at 46 k-points) on 16 vCPUs (Intel Xeon).", "r²SCAN+rVV10 single point with band energies (14 atoms, 3×3×3 k-mesh, bands at 15 k-points): 20 s on 4 vCPUs (Intel Xeon).", "r²SCAN+rVV10+SOC single point with band energies (14 atoms, 16 k-points, bands at 10 k-points): 14 s on 16 vCPUs (Intel Xeon).", "Together these used 18 vCPU-minutes."]}}